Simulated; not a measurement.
{"series": "Capture at the (0/-1) level of P_C in 4H-SiC, alone and with a neighbouring defect", "what_changes": "the neighbour", "about": "These values are gathered from the members' own records, and the series may have further members that aren't given here. A pair of members is compared in the methods that have both. The methods disagree on it if two put it in opposite orders, each by more than any stated margin, and it's otherwise too close to tell if one is within that margin. Signs are counted likewise. A percentage is null where the mean size is within the margin. Agreement between methods doesn't show that they're right.", "quantities": [{"quantity": "the level above the valence band, in eV", "methods_and_checks": ["DFT, in supercells of 120 to 224 sites, with the screened hybrid HSE06, r²SCAN with 1/ε∞ of exact exchange (DD-r²SCAN), the middle-range hybrid HISS and plain r²SCAN. Each has its own band edges and its own curves, along the line between the two charges' minima. A small v is a vacancy. HSE06's levels passed their lab check, missing 55 measured ones, mostly in Si, Ge and GaN, by 0.13 eV on average (10% of the gap), while HISS's and r²SCAN's failed it. HSE06's differences within a host missed by 0.14 eV, nearly their own mean size, its only three in oxides were about 0.4 eV too shallow, and no gate oxide or silicon nitride was checked."], "members": [{"member": "P_C–v_C", "note": "It lies on the hexagonal site of C and the hexagonal site of C. 0 is never the stable charge. Its own record has further notes.", "HSE06": 2.19, "DD-r²SCAN": 2.32, "r²SCAN": 1.78}, {"member": "Be_Si–P_C", "note": "It lies on the hexagonal site of Si and the quasi-cubic site of C.", "HSE06": 0.68, "DD-r²SCAN": 0.8, "HISS": 0.81, "r²SCAN": 0.44}, {"member": "P_C–C_i", "note": "It lies on the quasi-cubic site of C. Its own record has further notes. At the charge 0 the two parts aren't bonded to each other, but lie on opposite sides of one Si. At the charge -1 the two parts aren't bonded to each other, but lie on opposite sides of one Si.", "DD-r²SCAN": 2.49, "HISS": 2.71, "r²SCAN": 1.92}, {"member": "P_C–O_i", "note": "It lies on the quasi-cubic site of C. 0 is never the stable charge. Its own record has further notes. At the charge 0 the two parts aren't bonded to each other, but lie on opposite sides of one Si. At the charge -1 the two parts aren't bonded to each other, but lie on opposite sides of one Si.", "HSE06": 0.9, "r²SCAN": 0.61}, {"member": "Mg_Si–P_C", "note": "It lies on the quasi-cubic site of C and the quasi-cubic site of Si.", "HSE06": 0.86, "DD-r²SCAN": 1.03, "HISS": 1.13, "r²SCAN": 0.58}, {"member": "Cl_C–P_C", "note": "It lies on the hexagonal site of C and the quasi-cubic site of C. Its own record has further notes. It's outside the gap in r²SCAN.", "HSE06": 3.1, "DD-r²SCAN": 3.18, "HISS": 3.48, "r²SCAN": 2.61}]}, {"quantity": "the mean of the two charges' relaxation energies, in eV", "methods_and_checks": ["DFT, in supercells of 120 to 224 sites, with the screened hybrid HSE06, r²SCAN with 1/ε∞ of exact exchange (DD-r²SCAN), the middle-range hybrid HISS and plain r²SCAN. Each has its own band edges and its own curves, along the line between the two charges' minima. A small v is a vacancy. These missed their lab check: 20 in HSE06, mostly in GaN, were too large by 0.17 eV on average (53% of their mean), as an offset and not a factor, though changes within a host were good to 28%."], "members": [{"member": "P_C–v_C", "note": "It lies on the hexagonal site of C and the hexagonal site of C. 0 is never the stable charge. Its own record has further notes.", "HSE06": 0.65, "DD-r²SCAN": 0.69, "HISS": 0.77, "r²SCAN": 0.62}, {"member": "Be_Si–P_C", "note": "It lies on the hexagonal site of Si and the quasi-cubic site of C.", "HSE06": 0.32, "DD-r²SCAN": 0.32, "HISS": 0.37}, {"member": "P_C–C_i", "note": "It lies on the quasi-cubic site of C. Its own record has further notes. At the charge 0 the two parts aren't bonded to each other, but lie on opposite sides of one Si. At the charge -1 the two parts aren't bonded to each other, but lie on opposite sides of one Si.", "HSE06": 0.42, "DD-r²SCAN": 0.45, "HISS": 0.5, "r²SCAN": 0.4}, {"member": "P_C–O_i", "note": "It lies on the quasi-cubic site of C. 0 is never the stable charge. Its own record has further notes. At the charge 0 the two parts aren't bonded to each other, but lie on opposite sides of one Si. At the charge -1 the two parts aren't bonded to each other, but lie on opposite sides of one Si. r²SCAN's rests on an extended curve.", "HSE06": 0.81, "r²SCAN": 0.69}, {"member": "Mg_Si–P_C", "note": "It lies on the quasi-cubic site of C and the quasi-cubic site of Si.", "DD-r²SCAN": 0.41, "HISS": 0.48}, {"member": "Cl_C–P_C", "note": "It lies on the hexagonal site of C and the quasi-cubic site of C. Its own record has further notes. HSE06's, HISS's and r²SCAN's rest on an extended curve.", "HSE06": 0.52, "DD-r²SCAN": 0.61, "HISS": 0.67, "r²SCAN": 0.5}]}, {"quantity": "the classical barrier to capturing an electron, in eV, where the level is in the gap and the curves give one under 2.5", "methods_and_checks": ["DFT, in supercells of 120 to 224 sites, with the screened hybrid HSE06, r²SCAN with 1/ε∞ of exact exchange (DD-r²SCAN), the middle-range hybrid HISS and plain r²SCAN. Each has its own band edges and its own curves, along the line between the two charges' minima. A small v is a vacancy. These missed their lab check: half of 16 in HSE06 were 0.12 to 2.3 eV where the measured activation energy is under 0.09, so a high one doesn't show that the real capture is slow."], "members": [{"member": "P_C–v_C", "note": "It lies on the hexagonal site of C and the hexagonal site of C. 0 is never the stable charge. Its own record has further notes.", "HSE06": 0.04, "HISS": 0.09, "r²SCAN": 0.01}, {"member": "Be_Si–P_C", "note": "It lies on the hexagonal site of Si and the quasi-cubic site of C. HSE06's is over 2.5."}, {"member": "P_C–C_i", "note": "It lies on the quasi-cubic site of C. Its own record has further notes. At the charge 0 the two parts aren't bonded to each other, but lie on opposite sides of one Si. At the charge -1 the two parts aren't bonded to each other, but lie on opposite sides of one Si."}, {"member": "P_C–O_i", "note": "It lies on the quasi-cubic site of C. 0 is never the stable charge. Its own record has further notes. At the charge 0 the two parts aren't bonded to each other, but lie on opposite sides of one Si. At the charge -1 the two parts aren't bonded to each other, but lie on opposite sides of one Si. HSE06's and r²SCAN's rest on an extended curve."}, {"member": "Mg_Si–P_C", "note": "It lies on the quasi-cubic site of C and the quasi-cubic site of Si."}, {"member": "Cl_C–P_C", "note": "It lies on the hexagonal site of C and the quasi-cubic site of C. Its own record has further notes. DD-r²SCAN's rests on an extended curve.", "DD-r²SCAN": 0.03, "HISS": 0.08}]}, {"quantity": "the classical barrier to capturing a hole, in eV, where the level is in the gap and the curves give one under 2.5", "methods_and_checks": ["DFT, in supercells of 120 to 224 sites, with the screened hybrid HSE06, r²SCAN with 1/ε∞ of exact exchange (DD-r²SCAN), the middle-range hybrid HISS and plain r²SCAN. Each has its own band edges and its own curves, along the line between the two charges' minima. A small v is a vacancy. These missed their lab check: half of 16 in HSE06 were 0.12 to 2.3 eV where the measured activation energy is under 0.09, so a high one doesn't show that the real capture is slow."], "members": [{"member": "P_C–v_C", "note": "It lies on the hexagonal site of C and the hexagonal site of C. 0 is never the stable charge. Its own record has further notes. HSE06's is 1.8 to over 2.5, by where the extension begins. DD-r²SCAN's and r²SCAN's rest on an extended curve. In HSE06 the range of the hole's barrier includes an extension from a point at which two orbitals seem to mix, which tends to be too high."}, {"member": "Be_Si–P_C", "note": "It lies on the hexagonal site of Si and the quasi-cubic site of C. HSE06's, DD-r²SCAN's, HISS's and r²SCAN's rest on an extended curve.", "r²SCAN": 0.07}, {"member": "P_C–C_i", "note": "It lies on the quasi-cubic site of C. Its own record has further notes. At the charge 0 the two parts aren't bonded to each other, but lie on opposite sides of one Si. At the charge -1 the two parts aren't bonded to each other, but lie on opposite sides of one Si. HSE06's and r²SCAN's rest on an extended curve."}, {"member": "P_C–O_i", "note": "It lies on the quasi-cubic site of C. 0 is never the stable charge. Its own record has further notes. At the charge 0 the two parts aren't bonded to each other, but lie on opposite sides of one Si. At the charge -1 the two parts aren't bonded to each other, but lie on opposite sides of one Si. HSE06's and r²SCAN's rest on an extended curve.", "HSE06": 0.06, "r²SCAN": 0.01}, {"member": "Mg_Si–P_C", "note": "It lies on the quasi-cubic site of C and the quasi-cubic site of Si. HSE06's, DD-r²SCAN's, HISS's and r²SCAN's rest on an extended curve."}, {"member": "Cl_C–P_C", "note": "It lies on the hexagonal site of C and the quasi-cubic site of C. Its own record has further notes. HSE06's is over 2.5."}]}]}